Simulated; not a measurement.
{"formula": "BaSbO(BO3)", "space_group": "Pnma", "property": "point defect", "of": {"defect": "Tm on Sb's site"}, "method": {"name": "r²SCAN supercell at one k-point, searched from several starting structures in PBEsol, corrected for its size, and set against HSE06's band edges, with the 4f electrons of Tm held in the core, as many as Tm³⁺ has", "program": "VASP 6.6.1, with our DFT code for the band edges and the permittivity, and pydefect 0.10.1 for the correction", "known_error": "This sort of defect wasn't checked systematically, but donors' levels deeper than 0.1 eV were 0.4 eV from measured ones on average, and anion vacancies' 0.6 eV; any level at which the 4f shell of Tm gains or loses an electron is missing, and so is any charge that needs one; formation energies were 0.5 eV off for Schottky and Frenkel pairs, nearly all in halides, and a like calculation of neutral oxygen vacancies was 0.8 eV off."}, "notes": ["Charges from +2 to −2 were calculated, in a supercell of 56 atoms whose images lie 10.0 Å apart. There, at one mean-value k-point, away from Γ, VASP relaxed 17 defect structures with PBEsol, and then, with r²SCAN, the best at each charge that the defect held. A relaxation stops, often at its first step in the second functional, once it is predicted to gain under 4 meV more in the first or 8 meV in the second, and that gain is counted. One that runs out of steps may have up to 50 meV left. The size correction (after Kumagai and Oba) uses a static permittivity of 7 to over 200 by axis.", "The band edges are HSE06's, by our DFT code, 4.8 eV apart. Aligned by the mean electrostatic potential, HSE06's valence-band top lies 0.50 eV below r²SCAN's, and its conduction-band bottom 0.27 eV above r²SCAN's, whose gap is 4.06 eV with the supercell's settings. These values leave out spin–orbit coupling, which narrows the ground state's gap by 0.02 eV. Unless it is said below, a deep level stays put while those edges move, so its depth changes by that edge's shift.", "An electron that might trap itself beside it wasn't sought. This Tm has no valence electron left to give once the defect's charge is 0, so at +2 the further holes are on the host's atoms. Only the nearest neighbours are listed, so longer bonds may be left out.", "The remaining notes are on the crystal's structure and ground state.", "The gap in r²SCAN is typically 20 to 30% too narrow, by our tests."], "caution": "Some of these results are doubtful; see the notes after them.", "values": {"stable_charges": null, "transition_levels": null, "formation_energy_with_fermi_level_at_valence_band_top_eV": null, "formation_energy_with_fermi_level_in_mid_gap_eV": null}, "structure": {"cell": {"a": 8.662, "b": 5.076, "c": 9.824}, "sites": [["Ba", "4c", 0.0063, 0.25, 0.1883], ["Sb", "4c", 0.1964, 0.25, 0.5523], ["B", "4c", 0.298, 0.25, 0.9511], ["O", "4c", 0.3036, 0.25, 0.0908], ["O", "4c", 0.4132, 0.25, 0.5802], ["O", "8d", 0.2061, 0.5101, 0.3856]], "relaxed_in": "r²SCAN", "starting_structure": "a guess, made by putting other elements into another crystal's structure, and relaxing or resizing it with learned potentials"}, "ground_state": {"method": "r²SCAN", "program": "our DFT code", "energy_above_hull_meV_per_atom": 0, "magnetic_order": "none"}, "notes_on_the_results": {"notes": ["The defect's levels aren't settled, since at a charge of −2 the whole cell rearranged. Started from the same rearrangement, the perfect supercell gains nothing that matters in PBEsol, so the rearrangement is the defect's own, and reaches too far for this cell.", "The study goes on without counting those runs of the defect, so none of the numbers below is settled. As the Fermi level rises through the gap, the defect's charge goes from +2 to +1, then 0, then −2. (+2/+1) isn't settled: it comes out 0.03 eV above the valence-band top and 4.80 eV below the conduction-band bottom, but would move towards the trapped hole's level by as much as that one is too deep. The crossing (+2/0) doesn't depend on that, and lies 0.47 eV above the valence-band top. (+1/0) lies 0.91 eV above the valence-band top and 3.92 eV below the conduction-band bottom: its hole traps itself on a single O (one with 1 B, 2 Ba and 1 Tm neighbours). That comes from the closed shell's own orbital, counted from the band edge, which avoids the self-interaction that spreads such a carrier. This level moves with that edge, so HSE06's shift is no part of its depth. This study doesn't try the perfect crystal, which may trap a hole as deeply by itself. (0/−2) lies 4.05 eV above the valence-band top and 0.79 eV below the conduction-band bottom. It takes more than one electron at once (negative U), and there the charge −1 lies 0.10 eV higher.", "At a charge of 0, it has 5 O at 1.97 to 2.31 Å, where Sb had 3 O at 1.90 to 2.10 Å. At a charge of +2, it has 7 O at 2.17 to 2.47 Å and 2 B at 2.58 Å, where Sb had 3 O at 1.90 to 2.10 Å and 1 B at 2.73 Å, and lies 0.5 Å off the site, and 4 O atoms have moved 0.9 to 1.1 Å off their sites, and two O have formed a bond of 1.51 Å. At a charge of −2, it has 5 O at 1.98 to 2.33 Å, where Sb had 3 O at 1.90 to 2.10 Å, and one O atom has moved 1.0 Å off its site. At a charge of +1 the defect has the trapped hole. 75% of its orbital is on one O, with 11% on another O nearby. The first O's bond to B, of 1.36 Å, lengthens by 0.02 Å, its bond to Tm, of 2.24 Å, lengthens by 1.12 Å, and its 2 bonds to Ba, of 2.82 to 2.94 Å, lengthen by 0.04 Å. The O moves 0.59 Å relative to those neighbours.", "Formation energy, not settled: 1.97 eV with the Fermi level in mid-gap (1.03 eV at the valence-band top and 0.40 eV at the conduction-band bottom), under the conditions of growth that favour the defect most, with chemical potentials, counted from the elements at 0 K, of −6.75 eV for Tm and 0.00 eV for Sb, in equilibrium with elemental Sb, solid TmBO₃ (structure by analogy), solid Ba₃Tm(BO₃)₃ from the Materials Project and solid Ba₂TmSbO₆ (structure by analogy).", "At a charge of +1 the defect can capture an electron from the conduction-band bottom, which frees 3.92 eV. Its luminescence isn't settled, since its levels aren't, so these numbers are only for information. The atoms then move, by 12.4 amu^½ Å in mass-weighted distance, and give 2.02 eV to phonons, so the emission peaks at 1.91 eV. Of that relaxation, 0.62 eV is the correction for the cell's size, mostly for the ions' polarisation beyond it. The motion and its forces are only those within the cell. By the forces that set off that motion, the phonons' mean energy is 61 meV, and so the Huang–Rhys factor is 33. That makes the band 0.82 eV wide at half its height in the cold, and 0.91 eV at 300 K. The two states' parabolas cross 0.45 eV up, which is the classical barrier to capture without light. Any error in HSE06's gap passes into these energies.", "At a charge of −2 at least one starting structure didn't settle, or rearranged the whole cell, and is left out. The 4f electrons of Tm are held in the core, so any band edge, level or trapping that they would bring is left out.", "These further numbers aren't settled. Another state at a charge of −2 isn't counted, since the whole cell rearranged. If it is counted, then by r²SCAN's own states, at +2, 0, −1 and −2, without the trapped one, (0/−2) lies 1.21 eV below the conduction-band bottom."]}, "run_times": {"this_property": ["Our DFT code, r²SCAN single point (28 atoms, 24 k-points): 21 s on 4 vCPUs (Intel Xeon).", "Our DFT code, HSE06 single point with band energies (28 atoms, 18 k-points, bands at 3 k-points): 99 s on 16 vCPUs (Intel Xeon).", "Our DFT code, r²SCAN single point with band energies (28 atoms, 54 k-points, bands at 4 k-points): 33 s on 4 vCPUs (Intel Xeon).", "Our DFT code, r²SCAN DFPT Γ-point phonons, permittivity and Born charges with their ground state (28 atoms, 24 k-points, further k-points of its own for the field's response): 96 s on 16 vCPUs (Intel Xeon).", "pydefect, finite-size charge corrections, 23 runs: 3 to 25 s each on 4 vCPUs, summing to 2.5 min.", "Its runs, timed or not, include those on the perfect crystal, and any on an element, but not those behind its hull of competing phases."]}}